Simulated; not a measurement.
{"formula": "IrPSe", "space_group": "Pca2_1", "property": "large polarons", "method": {"name": "r²SCAN, by Fröhlich's model and Feynman's solution of it, from the band masses, the Born charges and the vibrations at Γ", "program": "dft", "known_error": "In our tests on six simple semiconductors and halides, the electrons' coupling lay within 20% of the value that follows from measurements in five (listed by Devreese, arXiv:cond-mat/0004497) and was half of it in CuCl (whose measured phonon we took from memory), and holes, edges of d or f bands and compounds of Pb, Bi or Po weren't tested."}, "notes": ["Spin–orbit coupling is left out. Where an edge is made of the levels of Ir or Se, other than s levels, it can change that carrier's mass severalfold, and the other values change with the mass.", "Masses are in electron masses, at the polar phonons' energy from each band edge, and α is the Fröhlich coupling. The model leaves out short-range forces, which can trap a carrier whatever its α.", "Here k is in the reciprocal vectors of the cell that is given.", "The remaining notes are on the crystal's structure and ground state.", "The gap in r²SCAN is typically 20 to 30% too narrow, by our tests."], "values": {"electron_frohlich_coupling": 0.177, "electron_polaron_binding_meV": 7.9, "electron_polaron_mass_m_e": 0.63, "hole_frohlich_coupling": 0.211, "hole_polaron_binding_meV": 9.4, "hole_polaron_mass_m_e": 0.84, "mean_longitudinal_polar_phonon_meV": 44}, "structure": {"cell": {"a": 5.826, "b": 5.873, "c": 5.805}, "sites": [["Ir", "4a", 0.0155, 0.2309, 0], ["P", "4a", 0.1163, 0.1258, 0.3775], ["Se", "4a", 0.1135, 0.6405, 0.1059]], "relaxed_in": "r²SCAN", "starting_structure": "a calculated one from the Open Quantum Materials Database"}, "ground_state": {"method": "r²SCAN", "program": "dft", "energy_above_hull_meV_per_atom": 0, "magnetic_order": "none"}, "notes_on_the_results": {"notes": ["ε∞ is 14.18 and ε₀ is 17.3, and 1/ε∞ − 1/ε₀, as a mean over directions, is 0.0127. The longitudinal polar modes that screen most lie between 29 and 56 meV.", "Electrons, at Γ: the conductivity mass is 0.62, and α uses ⟨√m⟩² = 0.62. Summed over the polar modes, α is 0.18, and with a mean phonon of 44 meV the length √(ħ/2mω) is 11.8 Å. The polaron is bound by 7.9 meV, and its mass is 0.63.", "Holes, at a point near k = (0.4, 0.5, 0): the conductivity mass is 0.81, and α uses ⟨√m⟩² = 0.88. Summed over the polar modes, α is 0.21, and with a mean phonon of 44 meV the length √(ħ/2mω) is 9.9 Å. The polaron is bound by 9.4 meV, and its mass is 0.84. With the band's anisotropy, the coupling is taken to add to the polaron's mass as α = 0.24 would in a round band. By direction and band, the masses run from about 0.47 to 1.5 or more, so one mass stands for them only roughly. Another valley at a point near k = (0, 0.43, 0.41), 0.09 eV further from the gap, is left out."]}, "run_times": {"this_property": ["r²SCAN DFPT Γ-point phonons, permittivity and Born charges with their ground state (12 atoms, 96 k-points, further k-points of its own for the field's response): 52 s on 16 vCPUs (AMD EPYC).", "r²SCAN single point with band energies, 4 runs (12 atoms, 54 k-points): from 8 s (bands at 10 k-points) to 18 s (bands at 56 k-points) on 4 vCPUs (AMD EPYC), summing to 49 s.", "r²SCAN single point with band energies (12 atoms, 54 k-points, bands at 98 k-points): 11 s on 16 vCPUs (AMD EPYC).", "Together these used 20 vCPU-minutes."]}}